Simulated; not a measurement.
{"formula": "BaUTiO6", "space_group": "P2_1/c", "property": "surface energy and band edges", "of": {"face": "(1 0 0)", "termination": "Ba, with O at 0.53 Å beneath it as cut"}, "method": {"name": "r²SCAN on a slab, with HSE06 for the band edges that are marked so", "program": "dft", "known_error": "In our tests on ten faces, ionisation energies were on average 0.4 eV off in HSE06 and 0.8 in r²SCAN, and up to 1.1 and 1.7 too low (MgO), and seven faces' affinities 0.3 and 0.4 eV off on average, and up to 0.9 and 1.2; the surface energy is untested."}, "notes": ["The band edges are the crystal's own, and leave out the face's states in the gap.", "The cut breaks 22.7 Ba–O (2.67 to 3.08 Å) bonds per nm², for the two new faces together.", "The slab is bare and stoichiometric. A learned potential (PET-OMat) chose its cut and starting positions, from which r²SCAN relaxed it, with its middle held. A reconstruction may have been missed.", "The remaining notes are on the crystal's structure and ground state.", "Where empty 5f levels set the gap, that in r²SCAN can be far narrower than a hybrid functional's, and we haven't tested it against measurement.", "With spin–orbit coupling a gap in r²SCAN is usually too narrow, so it needn't be nearer the real one than the gap without."], "caution": "The crystal's structure or ground state is in some doubt; see the notes after the results.", "structure": {"cell": {"a": 6.489, "b": 8.605, "c": 10.25, "beta": 103.37}, "sites": [["Ba", "4e", 0.0374, 0.2335, 0.3418], ["U", "4e", 0.4764, 0.0178, 0.178], ["Ti", "4e", 0.3857, 0.6515, 0.951], ["O", "4e", 0.1214, 0.6613, 0.9475], ["O", "4e", 0.1861, 0.0418, 0.1271], ["O", "4e", 0.2332, 0.0099, 0.7635], ["O", "4e", 0.4169, 0.7151, 0.7774], ["O", "4e", 0.4266, 0.0612, 0.3875], ["O", "4e", 0.4903, 0.1509, 0.9868]], "relaxed_in": "r²SCAN", "starting_structure": "a measured one from the Crystallography Open Database", "slab": {"atoms": 108, "thickness_A": 18.9, "surface_cell": {"a": 8.61, "b": 10.25, "gamma": 90.0}}}, "values": {"surface_energy_J_per_m2": 0.61, "ionisation_energy_eV": 5.61, "electron_affinity_eV": 3.3, "ionisation_energy_hse06_eV": 6.35, "electron_affinity_hse06_eV": 2.47, "gap_at_face_eV": 2.01, "filled_surface_states_above_valence_top_eV": 0.3, "tensile_surface_stress_averaged_over_directions_N_per_m": 1.0, "outer_atoms_move_out_from_slab_middle_A": {"Ba": -0.37}}, "ground_state": {"method": "r²SCAN", "program": "dft", "energy_above_hull_meV_per_atom": 0, "magnetic_order": "none"}, "notes_on_the_results": {"notes": ["The band edges in HSE06 rest on its gap for the crystal, of 3.87 eV. Spin–orbit coupling, which is left out, may narrow this gap, as it does those of UO₃'s forms by 0.4 to 1.0 eV (Wei et al., 2025). Without it, HSE06's gaps for four of those are 0.3 to 1.3 eV wider than the measured ones. A uranyl group also absorbs light from about 2.5 eV (Skrodzki et al., 2018, Sci. Rep. 8, 11629), by an excitation within the group, which a band gap leaves out.", "The values leave out spin–orbit coupling, which takes the crystal's gap from 2.31 to 1.99 eV, and can move both band edges.", "Another cut of this face gives 0.59 J/m².", "The remaining notes are on the crystal's structure and ground state.", "The ground state's band edges weren't searched for again with spin–orbit coupling, so its gap with that may be too wide."]}, "run_times": {"this_property": ["The learned potential PET-OMat, first guess at the structure, which DFT may not use (36 atoms): 11 s on 4 vCPUs (AMD EPYC).", "The learned potential PET-OMat, screening and relaxations of candidate slabs, 4 runs: from 1.7 min (at most 128 atoms, 1 face) to 15 min (at most 128 atoms, 13 faces) on 16 vCPUs (AMD EPYC), summing to 25 min.", "r²SCAN relaxation in a fixed cell, 12 runs (cell with vacuum): from 69 s (72 atoms, 4 k-points, 7 steps) to 4.1 min (108 atoms, 6 k-points, 8 steps) on 16 vCPUs (Intel Xeon), summing to 24 min.", "r²SCAN single point, 20 runs: from 15 s (36 atoms, 36 k-points) to 2.9 min (108 atoms, 12 k-points, cell with vacuum) on 16 vCPUs (Intel Xeon), summing to 22 min.", "r²SCAN single point (36 atoms, 24 k-points): 41 s on 4 vCPUs (Intel Xeon).", "r²SCAN single point with band energies, 7 runs: from 17 s (36 atoms, 24 k-points, bands at 1 k-point) to 5.6 min (108 atoms, 12 k-points, bands at 16 k-points, cell with vacuum) on 16 vCPUs (Intel Xeon), summing to 19 min.", "r²SCAN single point with band energies (36 atoms, 16 k-points, bands at 1 k-point): 51 s on 4 vCPUs (Intel Xeon).", "HSE06 single point with band energies (36 atoms, 24 k-points, bands at 1 k-point): 6.5 min on 32 vCPUs (Intel Xeon).", "HSE06 single point, 5 runs (72 atoms, cell with vacuum): from 24 min (2 k-points) to 59 min (4 k-points) on 32 vCPUs (Intel Xeon), summing to 3.6 h.", "HSE06 single point (72 atoms, 2 k-points, cell with vacuum): 2.4 h on 16 vCPUs (Intel Xeon).", "Together these used 180 vCPU-hours.", "These runs were for 6 cuts of its faces together."]}}